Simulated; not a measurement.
{"formula": "RbBa4Sb3O", "space_group": "I4/mcm", "property": "effective masses", "method": {"name": "r²SCAN+rVV10 without spin–orbit coupling or phonons, as the bare bands' conductivity masses, averaged over each edge's carriers at 300 K", "program": "The DFT code and BoltzTraP2 26.3.1", "known_error": "In our tests against HSE06 with spin–orbit coupling, r²SCAN's mean masses were 8% off for the electrons of 12 semiconductors and 13% off for the holes of nine, which were mostly too light."}, "notes": ["A carrier's mass is the harmonic mean over directions.", "The distance to the next band is the least at one k-point, among the states within 0.1 eV of the edge.", "Spin–orbit coupling on its heavy atoms can change the masses markedly.", "Coordinates of k are in the reciprocal axes of the conventional cell.", "The remaining notes are on the crystal's structure and ground state.", "Without spin–orbit coupling, a narrow gap in r²SCAN+rVV10 of a compound of Sb, Te, Hg or Tl can be too wide as well as too narrow."], "structure": {"cell": {"a": 8.954, "c": 16.461}, "sites": [["Rb", "4c", 0, 0, 0], ["Ba", "16l", 0.1577, 0.6577, 0.1549], ["Sb", "4a", 0, 0, 0.25], ["Sb", "8h", 0.3863, 0.8863, 0], ["O", "4b", 0, 0.5, 0.25]], "relaxed_in": "r²SCAN+rVV10", "starting_structure": "a calculated one from the Materials Project"}, "values": {"electron_mass_mₑ": 0.95, "electron_masses_by_direction_mₑ": {"in the ab plane": 0.66, "along c": 6.6}, "electron_density_of_states_mass_mₑ": 6.3, "effective_density_of_conduction_states_at_300_K_per_cm3": 3.9e+20, "conduction_bottom_at": "near k = (0.3, 0.3, 0)", "distance_to_the_next_conduction_band_eV": 0.0, "hole_mass_mₑ": 1.1, "hole_masses_by_direction_mₑ": {"in the ab plane": 0.79, "along c": 3.8}, "hole_density_of_states_mass_mₑ": 1.7, "effective_density_of_valence_states_at_300_K_per_cm3": 5.7e+19, "valence_top_at": "zone-boundary point k = (0.5, 0.5, 0)", "distance_to_the_next_valence_band_eV": 0.0}, "ground_state": {"method": "r²SCAN+rVV10", "program": "dft", "energy_above_hull_meV_per_atom": 0, "magnetic_order": "none"}, "run_times": {"this_property": ["r²SCAN+rVV10 single point with band energies, 6 runs (18 atoms, 16 k-points): from 9 s (bands at 12 k-points) to 84 s (bands at 320 k-points) on 16 vCPUs (AMD EPYC), summing to 4.7 min.", "r²SCAN+rVV10 single point with band energies (18 atoms, 16 k-points, bands at 1 k-point): 17 s on 4 vCPUs (AMD EPYC).", "BoltzTraP2, band interpolation and Boltzmann transport (18 atoms, 7 bands, 577 irreducible k-points): 5 s on 4 vCPUs (Intel Xeon).", "Together these used 76 vCPU-minutes."]}}